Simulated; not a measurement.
{"formula": "Rb3Pu3SnTe8", "space_group": "R-3m", "property": "Bader charges", "method": {"name": "r²SCAN+rVV10, with Bader's analysis of the density", "program": "our DFT code", "known_error": "In our tests on over 100 crystals, our DFT code's and VASP's mean charges of an element differed by 0.01 e in the median, and by about 0.3 e at most, in perchlorates, where our DFT code's match a calculation with all the electrons."}, "notes": ["Sites are numbered by element in the order of the structure's list, and are given only where an element's atoms differ by 0.05 e or more.", "A Bader charge is not an oxidation state: in a salt it's usually smaller, and in an alloy it also counts how the atoms share the space.", "Our own script averages the atoms' charges, and gives any maximum of the density on a bond between two like atoms of a non-metal or metalloid to those atoms.", "Electrons between the atoms, as in an electride, count as an atom's unless the density has a maximum there.", "The values leave out spin–orbit coupling.", "The remaining notes are on the crystal's structure and ground state.", "A partly filled 5f shell has several states in r²SCAN, and a calculation can end in one that is up to 0.1 eV per atom above the lowest, with another gap and another ranking of the magnetic orders. In our tests, r²SCAN's volumes for metals with moments on plutonium ran from 6% too small to 10% too large.", "The ground state's moments on plutonium are the spins alone, without the orbital moments that spin–orbit coupling brings. The real moments on plutonium, and their order, may be quite different, and in many such metals they vanish.", "DFT can miss strong correlation in the 5f bands of plutonium, so the real states at the Fermi level may be quite different.", "r²SCAN+rVV10 can give a metal moments that are too large, or that the real one lacks, and can choose the wrong order."], "caution": "The crystal's structure or ground state is in some doubt; see the notes after the results.", "structure": {"cell": {"a": 9.014, "c": 25.573}, "sites": [["Rb", "9d", 0.5, 0, 0.5], ["Pu", "9e", 0.5, 0, 0], ["Sn", "3a", 0, 0, 0], ["Te", "6c", 0, 0, 0.2651], ["Te", "18h", 0.1705, 0.8295, 0.6013]], "relaxed_in": "r²SCAN+rVV10", "starting_structure": "a calculated one from the Alexandria database"}, "values": {"mean_charges_e": {"Rb": 0.79, "Pu": 1.62, "Sn": 0.88, "Te": -1.01}, "charges_of_unlike_sites_e": {"Te1": -1.16, "Te2": -0.97}, "mean_basin_volumes_Å3": {"Rb": 30.5, "Pu": 23.2, "Sn": 22.6, "Te": 49.2}}, "ground_state": {"method": "r²SCAN+rVV10", "program": "our DFT code", "energy_above_hull_meV_per_atom": 55, "magnetic_order": "ferromagnetic", "kind_of_order_is_decided_in_this_method": false}, "notes_on_the_results": {"notes": ["The basins leave out 4% of the cell, where the density is under 0.001 electrons per bohr³.", "The remaining notes are on the crystal's structure and ground state.", "The magnetic order is undecided, since the lowest states are too close to rank with confidence.", "Spin–orbit coupling takes the ground state's density of states at the Fermi level from 0.63 to 0.88 per eV per atom. So large a change may come from a sharp peak, and is then unreliable."]}, "run_times": {"this_property": ["Our DFT code, r²SCAN+rVV10 single point with Bader charges (15 atoms, 196 k-points, spin-polarised): 53 s on 16 vCPUs (AMD EPYC)."]}}